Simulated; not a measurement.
{"formula": "Re2O3(PO4)2", "space_group": "Pnma", "property": "electric field gradients and quadrupole couplings", "method": {"name": "r²SCAN", "program": "dft", "known_error": "In our tests on 74 crystals, none a known magnet or with a U, 83 quadrupole couplings lay typically 10% from the measured ones, but small ones can be far off, and in four salts with nearly degenerate d orbitals Fe's Mössbauer splittings were mostly 1.6 to 3 times too large."}, "notes": ["The gradients are for atoms at rest. Vzz is the tensor's principal value of largest size. A coupling is the size of eQVzz/h, for the isotope's tabulated quadrupole moment Q (Stone, IAEA, INDC(NDS)-0833, 2021). A site's number counts its element's sites in the structure's order. The gradients are calculated with harder PAW data than usual, which can change the gradients at elements other than Re by about a tenth.", "Spin–orbit coupling is left out, which can move the gradients at and beside Re. In our tests it moved some heavy elements' by next to nothing, and Bi's in Bi₂Se₃ by over half.", "The gradients are those of the magnetic state, whose order, uneven filling of the orbitals or slight distortion can give a site a gradient or an asymmetry that the structure's symmetry forbids. Where it makes a site's atoms differ, the largest is given. An NQR line leaves out the hyperfine field of that order, which would split it.", "The remaining notes are on the crystal's structure and ground state.", "r²SCAN can choose the wrong magnetic order, or give one to a crystal that really has none."], "caution": "The crystal's structure or ground state is in some doubt; see the notes after the results.", "structure": {"cell": {"a": 15.472, "b": 6.327, "c": 7.891}, "sites": [["Re", "4c", 0.0317, 0.25, 0.2428], ["Re", "4c", 0.2142, 0.25, 0.9529], ["P", "4c", 0.2389, 0.25, 0.3796], ["P", "4c", 0.4325, 0.25, 0.8626], ["O", "4c", 0.1117, 0.25, 0.0703], ["O", "4c", 0.1401, 0.25, 0.3926], ["O", "4c", 0.1683, 0.25, 0.7612], ["O", "4c", 0.2677, 0.25, 0.1946], ["O", "4c", 0.334, 0.25, 0.871], ["O", "4c", 0.4452, 0.25, 0.384], ["O", "4c", 0.468, 0.25, 0.0423], ["O", "8d", 0.0359, 0.5597, 0.2618], ["O", "8d", 0.2233, 0.5588, 0.9746]], "relaxed_in": "r²SCAN", "starting_structure": "a calculated one from the Materials Project"}, "values": {"sites": {"Re1": {"Vzz_1e21_V_per_m2": -14.9, "asymmetry": 0.05, "Vzz_axis": "towards a neighbouring O", "isotope": "187Re", "quadrupole_coupling_size_MHz": 697, "highest_NQR_line_MHz": 209}, "Re2": {"Vzz_1e21_V_per_m2": -15.4, "asymmetry": 0.72, "Vzz_axis": "towards a neighbouring O", "isotope": "187Re", "quadrupole_coupling_size_MHz": 722, "highest_NQR_line_MHz": 200}, "P1": {"Vzz_1e21_V_per_m2": -0.2, "asymmetry": 0.27}, "P2": {"Vzz_1e21_V_per_m2": -0.89, "asymmetry": 0.33}, "O1": {"Vzz_1e21_V_per_m2": -6.99, "asymmetry": 0.37, "isotope": "17O", "quadrupole_coupling_size_MHz": 4.33, "highest_NQR_line_MHz": 1.27}, "O2": {"Vzz_1e21_V_per_m2": 9.4, "asymmetry": 0.03, "isotope": "17O", "quadrupole_coupling_size_MHz": 5.82, "highest_NQR_line_MHz": 1.75}, "O3": {"Vzz_1e21_V_per_m2": -6.17, "asymmetry": 0.47, "isotope": "17O", "quadrupole_coupling_size_MHz": 3.82, "highest_NQR_line_MHz": 1.1}, "O4": {"Vzz_1e21_V_per_m2": 9.38, "asymmetry": 0.11, "isotope": "17O", "quadrupole_coupling_size_MHz": 5.8, "highest_NQR_line_MHz": 1.74}, "O5": {"Vzz_1e21_V_per_m2": 11.8, "asymmetry": 0.1, "isotope": "17O", "quadrupole_coupling_size_MHz": 7.29, "highest_NQR_line_MHz": 2.18}, "O6": {"Vzz_1e21_V_per_m2": -6.3, "asymmetry": 0.34, "isotope": "17O", "quadrupole_coupling_size_MHz": 3.9, "highest_NQR_line_MHz": 1.15}, "O7": {"Vzz_1e21_V_per_m2": 11.9, "asymmetry": 0.06, "isotope": "17O", "quadrupole_coupling_size_MHz": 7.4, "highest_NQR_line_MHz": 2.22}, "O8": {"Vzz_1e21_V_per_m2": 12.0, "asymmetry": 0.33, "isotope": "17O", "quadrupole_coupling_size_MHz": 7.43, "highest_NQR_line_MHz": 2.18}, "O9": {"Vzz_1e21_V_per_m2": 11.7, "asymmetry": 0.2, "isotope": "17O", "quadrupole_coupling_size_MHz": 7.22, "highest_NQR_line_MHz": 2.15}}}, "ground_state": {"method": "r²SCAN", "program": "dft", "energy_above_hull_meV_per_atom": 0, "magnetic_order": "ferrimagnetic", "kind_of_order_is_decided_in_this_method": false}, "notes_on_the_results": {"notes": ["By Löwdin's projections, Re1's d orbitals hold 4.63 electrons, and dxy + dx²−y² − (dxz + dyz)/2 − dz² is −0.19, with z along the axis of Vzz; Re2's d orbitals hold 4.62 electrons, and dxy + dx²−y² − (dxz + dyz)/2 − dz² is −0.20, with z along the axis of Vzz. These counts move charge from anions to cations, so they compare only between sites with like neighbours, and to about 0.03 electron. A positive imbalance makes Vzz more positive, but uneven p orbitals, which aren't counted, often outweigh it.", "The remaining notes are on the crystal's structure and ground state.", "The magnetic order is undecided, since the lowest states are too close to rank with confidence.", "Where a spin is spread over several atoms, as here, the gap in r²SCAN was typically about half of HSE06's in our tests."]}, "run_times": {"this_property": ["r²SCAN single point with electric field gradients (60 atoms, 48 k-points, spin-polarised, 800 eV cutoff): 8.3 min on 16 vCPUs (AMD EPYC).", "r²SCAN single point (60 atoms, 48 k-points, spin-polarised): 2.5 min on 16 vCPUs (AMD EPYC).", "Together these used 2.9 vCPU-hours."]}}